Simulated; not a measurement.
{"formula": "UPdSi", "space_group": "Pnma", "property": "electric field gradients and quadrupole couplings", "method": {"name": "r²SCAN", "program": "our DFT code", "known_error": "In our tests on 74 crystals, none a known magnet or with a U, 83 quadrupole couplings lay typically 10% from the measured ones, but small ones can be far off, and in four salts with nearly degenerate d orbitals Fe's Mössbauer splittings were mostly 1.6 to 3 times too large."}, "notes": ["The gradients are for atoms at rest. Vzz is the tensor's principal value of largest size. A coupling is the size of eQVzz/h, for the isotope's tabulated quadrupole moment Q (Stone, IAEA, INDC(NDS)-0833, 2021).", "Spin–orbit coupling is left out, which can move the gradients at and beside U. In our tests it moved some heavy elements' by next to nothing, and Bi's in Bi₂Se₃ by over half.", "The gradient at Pd is what is left of large parts that cancel. In our repeats of gradients over 0.3 × 10²¹ V/m² that passed our other checks, our DFT code's and VASP's sizes differed by over a quarter at 3 of 36 sites of Pd and 12 of 55 of Pt.", "The gradients are those of the magnetic state, whose order, uneven filling of the orbitals or slight distortion can give a site a gradient or an asymmetry that the structure's symmetry forbids. Where it makes a site's atoms differ, the largest is given. An NQR line leaves out the hyperfine field of that order, which would split it.", "The remaining notes are on the crystal's structure and ground state.", "A partly filled 5f shell has several states in r²SCAN, and a calculation can end in one that is up to 0.1 eV per atom above the lowest, with another gap and another ranking of the magnetic orders. In our tests, r²SCAN's volumes for metals with moments on uranium ran from 4% too small to 7% too large.", "DFT can miss strong correlation in the 5f bands of uranium, so the real states at the Fermi level may be quite different.", "r²SCAN can give a metal moments that are too large, or that the real one lacks, and can choose the wrong order."], "caution": "Some of these results are doubtful; see the notes after them.", "values": {"sites": {"U": {"Vzz_1e21_V_per_m2": null}, "Pd": {"Vzz_1e21_V_per_m2": 2.99, "asymmetry": 0.43, "Vzz_axis": "towards a neighbouring Si", "isotope": "105Pd", "quadrupole_coupling_size_MHz": 47.7, "highest_NQR_line_MHz": 13.8}, "Si": {"Vzz_1e21_V_per_m2": 1.17, "asymmetry": 0.18}}}, "structure": {"cell": {"a": 7.18, "b": 4.335, "c": 7.399}, "sites": [["U", "4c", -0.0091, 0.25, 0.1966], ["Pd", "4c", 0.1799, 0.25, 0.579], ["Si", "4c", 0.2971, 0.25, 0.9023]], "relaxed_in": "r²SCAN", "starting_structure": "a calculated one from the Materials Project"}, "ground_state": {"method": "r²SCAN", "program": "our DFT code", "energy_above_hull_meV_per_atom": 0, "magnetic_order": "antiferromagnetic"}, "notes_on_the_results": {"notes": ["In 10²¹ V/m², Vzz comes out as +15.4 (asymmetry 0.48) at U. That isn't given as a value, since the f shell may be partly filled, and this calculation can't be relied on for which of its orbitals are filled.", "By Löwdin's projections, Pd's d orbitals hold 9.13 electrons, and dxy + dx²−y² − (dxz + dyz)/2 − dz² is −0.06, with z along the axis of Vzz. These counts move charge from anions to cations, so they compare only between sites with like neighbours, and to about 0.03 electron. A positive imbalance makes Vzz more positive, but uneven p orbitals, which aren't counted, often outweigh it.", "At Si, a coarser mesh of k-points may change the gradient by up to a quarter, or by 0.04 × 10²¹ V/m² where it is small.", "The remaining notes are on the crystal's structure and ground state.", "The ground state's moments on uranium are the spins alone, without the orbital moments that spin–orbit coupling brings. The real moments on uranium, and their order, may be quite different, and in many such metals they vanish.", "In its magnetic order, a distortion shifts atoms by up to 0.02 Å, which is averaged out in the structure that is given."]}, "run_times": {"this_property": ["Our DFT code, r²SCAN single point with electric field gradients, 2 runs (24 atoms, spin-polarised): 3.6 min (192 k-points) and 6.1 min (490 k-points) on 16 vCPUs (AMD EPYC).", "Our DFT code, r²SCAN single point (24 atoms, 192 k-points, spin-polarised): 4.1 min on 16 vCPUs (AMD EPYC).", "Together these used 3.7 vCPU-hours."]}}